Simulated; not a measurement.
{"formula": "Ti2Sn", "space_group": "P6_3/mmc", "property": "Raman spectrum", "method": {"name": "harmonic modes at Γ, from force constants by perturbation theory in r²SCAN", "program": "The DFT code, with our own scripts for the modes and their symmetries", "known_error": "In our tests on 8 metals, half of 23 measured Raman lines were met within 2.1%, but three were 13 to 15% off."}, "notes": ["The lines' areas aren't calculated.", "The k-points can move a metal's low modes far: in our tests a denser mesh raised one by half in one metal, and made a large imaginary one real in another.", "The values leave out spin–orbit coupling.", "The remaining notes are on the crystal's structure and ground state.", "A real form can lie above another if it is made at high pressure or temperature. DFT can also misrank two forms, as r²SCAN puts rutile above anatase, and hcp Co above bcc."], "caution": "Some of these results are doubtful; see the notes after them.", "values": {"lines_allowed_by_symmetry": 2, "strongest_line_cm-1": null, "strongest_line_percent_of_area": null, "strongest_line_efficiency_1e-9_per_cm_per_sr": null, "total_efficiency_1e-9_per_cm_per_sr": null, "lines": [{"frequency_cm-1": 106, "symmetry": "E2g", "kinetic_energy_and_motion": "Sn 75%, Ti 25%"}, {"frequency_cm-1": 265, "symmetry": "E2g", "kinetic_energy_and_motion": "Ti 75%, Sn 25%"}], "optical_modes_by_where_symmetry_allows_them": {"Raman": "2E2g", "infrared": "2A2u + 2E1u", "neither Raman nor infrared": "2B1g + B2u + E2u"}}, "structure": {"cell": {"a": 4.734, "c": 5.626}, "sites": [["Ti", "2a", 0, 0, 0], ["Ti", "2c", "1/3", "2/3", 0.25], ["Sn", "2d", "1/3", "2/3", 0.75]], "relaxed_in": "r²SCAN", "starting_structure": "a measured one from the Crystallography Open Database"}, "ground_state": {"method": "r²SCAN", "program": "dft", "energy_above_hull_meV_per_atom": 13, "magnetic_order": "none"}, "notes_on_the_results": {"notes": ["In r²SCAN the crystal has no gap, so any laser would be in resonance.", "A separate calculation of its harmonic spectrum, by frozen waves, found no imaginary mode at its own wavevectors.", "The remaining notes are on the crystal's structure and ground state.", "The crystal lies 13 meV per atom above another structure of this formula, one from the Materials Project in space group P6_3/mmc, which starts out like this one and relaxes to a lower minimum."]}, "run_times": {"this_property": ["r²SCAN DFPT Γ-point phonons with their ground state (6 atoms, 1,089 k-points): 3.3 min on 16 vCPUs (AMD EPYC)."]}}